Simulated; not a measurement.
{"title": "Selective deposition: a molecule's loss from a full layer of Hacac [acetylacetone (enol)] on a disordered RuO₂ layer on Ru(0001), with 3.8 OH per nm² (a model of ruthenium's native oxide), by heat", "notation": "A star marks what is bound to the surface. Where an atom or a bond is called the face's, it may be the layer's.", "scope": "Only a few sorts of loss were searched, and “the by-product” is whatever leaves the layer. The molecule's going back as it came isn't among them. No other isomer of what leaves was searched.", "series": [{"series": "Selective deposition: a molecule's loss from a layer of Hacac [acetylacetone (enol)] on each surface, by heat", "what_changes": "the surface"}, {"series": "Selective deposition: a molecule's loss from a layer of each inhibitor on a disordered RuO₂ layer on Ru(0001), with 3.8 OH per nm² (a model of ruthenium's native oxide), by heat", "what_changes": "the inhibitor"}], "method": {"slab": "The slab has 3 atomic layers of the metal, of which the lowest is held at the bulk's places, under 16 formula units of RuO₂ that a learned potential cooled from 1400 K. r²SCAN+rVV10 chose the places of three split water molecules, and then relaxed shaken forms and the potential's annealed ones, until 60 further shakes gained under 0.02 eV. It carries a layer of C₅H₇O₂ from Hacac, held by O–Ru bonds, in place of some of the face's OH (Hacac + OH* → C₅H₇O₂* + H₂O), with 4 in the cell, or 2.5 per nm². Learned potentials proposed that packing, and it's full by our own criterion. For each sort of loss up to three molecules were tried, from the half that the potential finds better held (or the nearest pairs, for a disulfide), and the easiest is given. A weaker one may go sooner, and the last ones later. For this record DFT relaxed all but the 25 held atoms of the slab's 180 (Ru₉₁C₂₀H₃₀O₃₉), in a periodic cell of 13.49 by 13.49 Å at 120° (1.57 nm²) that is 30 Å high.", "dft": "Plane-wave PAW DFT, with a cutoff of 540 eV (around which the plane waves fade out), the single k-point (0.25, 0.25), Gaussian smearing of 0.2 eV and a dipole correction. Each gas is one molecule in a box, at the same cutoff. Structures were converged on r²SCAN+rVV10's own forces, to 0.03 eV/Å unless a doubt says otherwise, by our optimiser, in which a learned potential only chooses the next point. Each energy is then a single point with a search for lower electronic states, magnetic ones included. The values in optB88-vdW, rev-vdW-DF2 and RPBE are such single points on r²SCAN+rVV10's structures, and not those methods' own minima or saddles. RPBE has no dispersion term, so can put a state that dispersion binds, as it does a large adsorbed molecule, far too high.", "search_for_reactions": "The sorts of reaction were chosen by rule, from the molecule's groups and the face's sites. Each was searched with the potential PET-MAD (PET-MAD-S 1.6, learned from r²SCAN without spin), with D3(BJ) added, from many conformers at a few sites of each kind, by climbing from half-made bonds and by driving them. DFT followed the likeliest paths of the likeliest sorts, going by their tops and by how firmly their products are held. A product is its own path's, and a lower one may lie at another site. A saddle has a negative curvature in DFT, and was followed down on both sides. No barrier was searched for between the layer and a path's own start. A lower path, or another reaction altogether, may exist.", "states": "All of these are r²SCAN+rVV10's, unless a key names another method. An atom's number is its place in the cell, and a bonded neighbour is any atom within about 1.3 times the sum of the covalent radii, which at a saddle can be a mere contact. Energies count from the surface before the step, with any arriving gas far away. An imaginary wavenumber is from DFT's curvature along a direction that the optimiser's model gave, so its size is a lower limit. Atoms' moments are Hirshfeld's. Where a molecule has no bound empty level, its LUMO is a state of its box. The dipole is the whole cell's, and is positive where its positive end is on top. Lists of vibrations hold the other atoms still, and so can give a smaller imaginary one. Positions are those of the molecule and the atoms that hold it, with the vacuum along +z."}, "known_errors": ["This method's transition states missed our check against measurements: r²SCAN+rVV10 put 18 of 19, mostly of small molecules on silicon and metals, lower against the gas than experiments do, and was off by 0.38 eV on average (76% of their mean size, or 3.7 decades in a rate at 250 °C), and rev-vdW-DF2 by 0.30 eV (59%). A second check judged r²SCAN+rVV10's mean errors by pass marks that we fixed beforehand. Its measurements are mostly of small molecules, and its desorptions mostly of weakly bound ones, near 200 K. The 55 free-energy barriers to desorption from metals were 22% off, mostly too high, which passes, but is no better than guessing one value for all (rev-vdW-DF2 was 30% off, mostly too low, and misses). Without Au and Ag r²SCAN+rVV10's error is 32%, which would miss. The 31 on bare oxides and graphite were 18% off, which passes (rev-vdW-DF2 was 29% off, and misses). The 20 prefactors of desorption were 1.5 decades off, mostly too high, which only just passes, but is no better than guessing one value for all. The 16 free-energy barriers to a first reaction on metals were 26% off, mostly too low, which misses (rev-vdW-DF2 was 26% off, mostly too low, and misses). The 14 free-energy barriers to a layer's decomposition on metals were 51% off, mostly too high, which misses, and is no better than guessing one value for all (rev-vdW-DF2 was 50% off, and misses). The worst was four times too high, in a perfect layer that left its fragments no free site, and 3 more layers gave no value. The 10 chances that a precursor reacts at a collision were 4.2 decades off, too high in 8, which misses, and is no better than guessing one value for all (rev-vdW-DF2 was 4.0 decades off, too high in 8, and misses). About half of those references are our estimates from the dose that saturates a face, whereas the calculation is for its best site. The 12 chances that H₂ or CH₄ reacts at a collision with a metal were 1.6 decades off, too high in 12, which passes (rev-vdW-DF2 was 1.0 decades off, too high in 10, and passes). The 43 full layers' densities were 27% off, which misses. On metals the outcome was right for 42 of 43 molecules that react on heating, and 18 of 27 that leave whole, which misses. Another 5 of its slowest cases hadn't ended. No rate was checked for a precursor of Mo, Ru or Hf, on a native oxide, or for any precursor on a layer.", "Outside the rates, energies are electronic ones, extrapolated to no smearing, with no zero-point, thermal or entropy terms and no spin–orbit coupling. They hold for this slab and coverage, and the slab's size wasn't varied for this case.", "The layer is one small, perfect patch, and its neighbours' rearranging adds noise to every energy. A molecule beside a gap, a step or an earlier loss may go much sooner. One that has made further bonds to the face or to its neighbours, which this layer leaves out, may go much later.", "These are calculated steps on ideal slabs, and no forecast of whether or where a film grows, even where the methods agree. A rule that we built on such steps called 22 of 50 published cases of selective deposition rightly (44%), where always saying “no selectivity” gets 25."], "doubts": ["The step C₅H₇O₂* + H* → Hacac uses up a cell's 2 remaining acidic H, so by itself it can take at most 2 of its 4 molecules, and only thins the layer.", "Some of these results are doubtful; see the notes after them."], "reactions": [{"sort": "leaving with a proton of the face's", "equation": "C₅H₇O₂* + H* → Hacac", "reacting_bonds": {"where_the_path's_search_began": "with the proton of an OH bonded to two Ru, for the second molecule that was tried", "bonds_to_form": ["H124–O131"], "bonds_to_break": ["O89–H124"], "bonds_free_to_break_or_stay": ["O127–Ru93", "O127–Ru117", "O131–Ru117"]}, "outcome": "One saddle was found on the path.", "doubts": ["Some of these results are doubtful; see the notes after them."], "values": [{"quantity": "energy of the highest saddle, from the surface before it", "eV": {"r²SCAN+rVV10": 2.3, "optB88-vdW": 2.38, "rev-vdW-DF2": 2.32, "RPBE": 2.22}, "agreement": "The slab's 3 methods with dispersion agree on the sign, and span 0.08 eV, or 3% of r²SCAN+rVV10's value. RPBE, without dispersion, has the same sign as r²SCAN+rVV10."}, {"quantity": "reaction energy with all the products on the surface, from the surface before it", "eV": {"r²SCAN+rVV10": 1.56, "optB88-vdW": 1.81, "rev-vdW-DF2": 1.78, "RPBE": 1.89}, "agreement": "The slab's 3 methods with dispersion agree on the sign, and span 0.25 eV, or 16% of r²SCAN+rVV10's value. RPBE, without dispersion, has the same sign as r²SCAN+rVV10."}, {"quantity": "reaction energy with the by-product in the gas, from the surface before it", "eV": {"r²SCAN+rVV10": 2.88, "optB88-vdW": 2.97, "rev-vdW-DF2": 2.65, "RPBE": 0.82}, "agreement": "The slab's 3 methods with dispersion agree on the sign, and span 0.32 eV, or 11% of r²SCAN+rVV10's value. RPBE, without dispersion, has the same sign as r²SCAN+rVV10."}, {"quantity": "desorption energy of the by-product, which includes the surface's relaxation afterwards, with no barrier searched for", "eV": {"r²SCAN+rVV10": 1.31, "optB88-vdW": 1.16, "rev-vdW-DF2": 0.87, "RPBE": -1.08}, "agreement": "The slab's 3 methods with dispersion agree on the sign, and span 0.44 eV, or 34% of r²SCAN+rVV10's value. RPBE, without dispersion, has the opposite sign to r²SCAN+rVV10."}], "notes": ["In optB88-vdW the atoms' moments differ much from r²SCAN+rVV10's in the surface before the step, the saddle, the path's end and the surface after the step.", "In rev-vdW-DF2 the atoms' moments differ much from r²SCAN+rVV10's in the surface before the step, the saddle, the path's end and the surface after the step.", "In RPBE the atoms' moments differ much from r²SCAN+rVV10's in the surface before the step, the saddle, the path's end and the surface after the step."], "states": [{"state": "the path's start", "is": "a minimum", "energy_eV": 0.4, "lengths_Å": {"H124–O131": 4.59, "O89–H124": 0.97, "O127–Ru93": 2.2, "O127–Ru117": 2.07, "O131–Ru117": 2.03}, "other_bonds_since_the_reactants": "Ru72–O88 and O107–Ru120 formed, and O88–Ru111 parted"}, {"state": "the saddle", "is": "a saddle", "energy_eV": 2.3, "lengths_Å": {"H124–O131": 1.22, "O89–H124": 1.2, "O127–Ru93": 2.26, "O127–Ru117": 2.14, "O131–Ru117": 3.58}, "angles_deg": {"O89–H124–O131": 157, "Ru117–O131–H124": 109}, "imaginary_wavenumber_per_cm": 983, "bonded_neighbours_Å": {"O89": "H124 1.20, Ru111 1.96, Ru105 2.02", "Ru93": "O77 1.93, O118 1.94, O78 2.01, O97 2.03, O127 2.26, Ru75 2.54, Ru71 2.64, Ru51 2.98", "Ru117": "O109 1.85, O110 1.88, O112 1.92, O77 1.96, O127 2.14", "H124": "O89 1.20, O131 1.22", "O127": "C126 1.29, Ru117 2.14, Ru93 2.26", "O131": "H124 1.22, C129 1.27"}, "bader_charges_e": {"O89": -0.98, "Ru93": 1.3, "Ru117": 1.68, "H124": 0.65, "O127": -1.18, "O131": -1.2}, "moments_muB": {"cell": -4.19, "O89": 0.1, "Ru93": -0.02, "Ru117": -0.22, "H124": 0.0, "O127": 0.0, "O131": 0.0}, "work_function_eV": 3.98, "dipole_e_Å": 1.12, "other_bonds_since_the_reactants": "Ru72–O88 and O107–Ru120 formed, and O88–Ru111 parted"}, {"state": "the path's end", "is": "a minimum", "energy_eV": 1.56, "lengths_Å": {"H124–O131": 0.98, "O89–H124": 3.82, "O127–Ru93": 2.3, "O127–Ru117": 2.09, "O131–Ru117": 2.15}, "bonded_neighbours_Å": {"O89": "Ru111 1.89, Ru105 1.93", "Ru93": "O118 1.95, O77 1.95, O78 2.00, O97 2.03, O127 2.30, Ru75 2.53, Ru71 2.61, Ru51 2.99", "Ru117": "O109 1.89, O110 1.90, O112 1.98, O77 1.98, O127 2.09, O131 2.15", "H124": "O131 0.98", "O127": "C126 1.26, Ru117 2.09, Ru93 2.30", "O131": "H124 0.98, C129 1.35, Ru117 2.15"}, "bader_charges_e": {"O89": -0.78, "Ru93": 1.28, "Ru117": 1.71, "H124": 0.65, "O127": -1.17, "O131": -1.16}, "moments_muB": {"cell": -2.86, "O89": 0.24, "Ru93": 0.0, "Ru117": -0.1, "H124": 0.0, "O127": 0.0, "O131": 0.0}, "work_function_eV": 3.75, "dipole_e_Å": 1.32, "other_bonds_since_the_reactants": "Ru72–O88 and O107–Ru120 formed, and O88–Ru111 parted"}, {"state": "the surface after the step", "is": "a minimum", "bonded_neighbours_Å": {"O89": "Ru111 1.88, Ru105 1.92", "Ru93": "O77 1.92, O118 1.92, O78 1.99, O97 2.03, Ru75 2.57, Ru71 2.66, Ru51 2.98", "Ru117": "O109 1.85, O110 1.86, O77 1.92, O112 1.94"}, "bader_charges_e": {"O89": -0.74, "Ru93": 1.15, "Ru117": 1.56}, "moments_muB": {"cell": -4.07, "O89": 0.25, "Ru93": 0.01, "Ru117": -0.85}, "work_function_eV": 4.38, "cell's_moment_by_method_muB": {"r²SCAN+rVV10": 4.1, "rev-vdW-DF2": 1.1, "optB88-vdW": 1.1, "RPBE": 2.0}, "dipole_e_Å": 0.78, "other_bonds_since_the_reactants": "Ru72–O88 and O107–Ru120 formed, and O88–Ru111 parted"}, {"state": "the leaving gas", "is": "a molecule of C₅H₈O₂", "lengths_Å": {"H124–O131": 1.03}, "bonded_neighbours_Å": {"H124": "O131 1.03", "O127": "C126 1.25", "O131": "H124 1.03, C129 1.31"}, "bader_charges_e": {"H124": 0.64, "O127": -1.2, "O131": -1.2}, "homo_lumo_gap_eV": {"r²SCAN+rVV10": 4.08}}], "vibrations_at_its_top": {"method": "r²SCAN+rVV10, harmonic, with imaginary wavenumbers written as negative", "moving_atoms": "C5H8O3", "zero_point_energy_less_the_reactants_eV": -0.18, "wavenumbers_per_cm": [3165, 3133, 3129, 3079, 3069, 3015, 3006, 1600, 1542, 1482, 1464, 1463, 1454, 1434, 1420, 1375, 1365, 1278, 1219, 1163, 1046, 1038, 1036, 1017, 955, 928, 775, 675, 655, 635, 569, 538, 510, 416, 377, 282, 243, 218, 207, 196, 175, 160, 143, 100, 78, 75, 52, -991]}, "positions_Å": {"the saddle": "O77 -1.59 1.07 12.19; O89 2.09 4.81 14.48; Ru93 -0.30 -0.36 12.34; Ru105 2.71 6.29 13.26; O109 -0.01 2.94 13.44; O110 -2.94 0.93 14.50; Ru111 0.95 4.37 12.94; O112 -2.54 3.75 13.68; Ru117 -1.60 2.09 13.86; H124 1.95 3.81 15.14; C125 -0.13 -1.31 15.92; C126 0.01 0.15 15.63; O127 -0.28 0.50 14.43; C128 0.42 1.05 16.63; C129 1.05 2.30 16.50; C130 1.23 3.18 17.70; O131 1.58 2.68 15.41; H132 0.64 -1.84 15.34; H133 -1.10 -1.67 15.57; H134 0.01 -1.54 16.97; H135 0.32 0.68 17.64; H136 2.30 3.30 17.90; H137 0.85 4.18 17.46; H138 0.73 2.80 18.59", "the surface after the step": "Ru51 1.31 0.82 10.14; Ru71 -1.31 0.81 10.15; Ru75 0.05 -1.44 10.03; O77 -1.57 1.11 12.12; O78 -1.75 -1.76 12.19; O89 2.25 4.85 14.46; Ru93 -0.34 -0.36 12.33; O97 1.18 0.97 12.13; Ru105 2.70 6.26 13.24; O109 0.10 2.85 13.83; O110 -2.90 0.96 14.34; Ru111 0.97 4.35 13.18; O112 -2.52 3.87 13.83; Ru117 -1.61 2.15 13.74; O118 1.22 -1.37 12.83"}, "notes_on_the_results": {"doubts": ["The path's start lies 0.40 eV above the surface before the step. No path up to it was converged, so a higher saddle may lie there.", "By the path's start, O107–Ru120 formed too. The energies include that.", "The single point of the path's start has a force of 0.20 eV/Å, where the run that made its structure had 0.02.", "The program warned of the electronic state or energy of the path's start (lower energy magnetic state).", "The single point of the saddle has a force of 0.15 eV/Å, where the run that made its structure had 0.01.", "The program warned of the electronic state or energy of the saddle (lower energy magnetic state)."]}}], "rates": {"about": "Rates are by transition-state theory, from each named method's energies on r²SCAN+rVV10's structures, with a value for each temperature. The spread is the range of the methods' logarithms. rev-vdW-DF2 and optB88-vdW are close kin, so their agreement shows little. Gases are ideal, with their translation, rigid rotation, symmetry number and spin. Calculated vibrations are r²SCAN+rVV10's harmonic ones, of the whole molecule and of the surface's light atoms that it engages. A small imaginary one counts as real, and any under 50 cm⁻¹ is raised to that. Every site is taken to cover 0.2 nm², to match the calculated one, to ignore its neighbours and to trap each molecule that strikes it while it's empty. Desorption follows from that by detailed balance. “At once” marks a constant over kT/h, about 10¹³ s⁻¹, where this theory fails and no spread is given. A reaction's rate is how fast an unreacted site is converted for good, if that were its only reaction. A layer's group that leaves as a molecule counts as lost only once it's in the gas. Tunnelling, other conformers and a weakly bound molecule's free gliding are left out, so the spread isn't the whole error. These are single steps on an ideal face, and not rates of growth.", "celsius": [150, 250, 350, 450], "reactions": [{"equation": "C₅H₇O₂* + H* → Hacac", "vibrations": "calculated", "over_its_transition_state": {"log10_prefactor_per_second_at_250_C": 14.2, "arrhenius_activation_energy_eV_at_250_C": {"r²SCAN+rVV10": 2.17, "rev-vdW-DF2": 2.19, "optB88-vdW": 2.26}, "log10_rate_constant_per_second": {"r²SCAN+rVV10": [-11.7, -6.7, -3.4, -0.9], "rev-vdW-DF2": [-11.9, -6.9, -3.5, -1.0], "optB88-vdW": [-12.6, -7.5, -4.0, -1.5], "spread": [0.9, 0.8, 0.6, 0.6]}}, "log10_reverse_rate_constant_per_second": {"r²SCAN+rVV10": [7.1, 8.4, 9.4, 10.0], "rev-vdW-DF2": [9.5, 10.4, 11.0, 11.4], "optB88-vdW": [9.0, 10.0, 10.7, 11.2], "spread": [2.4, 2.0, 1.6, 1.4]}, "desorption_of_its_by_product": {"log10_prefactor_per_second_at_250_C": 19.6, "arrhenius_activation_energy_eV_at_250_C": {"r²SCAN+rVV10": 1.18, "rev-vdW-DF2": 0.74, "optB88-vdW": 1.03}, "log10_rate_constant_per_second": {"r²SCAN+rVV10": [5.5, 8.2, 10.0, 11.3], "rev-vdW-DF2": [10.8, 12.5, "at once", "at once"], "optB88-vdW": [7.3, 9.7, 11.3, 12.4], "spread": [5.3, 4.3, null, null]}}, "log10_rate_per_site_per_second": {"r²SCAN+rVV10": [-13.2, -7.1, -3.4, -0.9], "rev-vdW-DF2": [-11.9, -6.9, -3.5, -1.0], "optB88-vdW": [-14.3, -8.0, -4.1, -1.5], "spread": [2.4, 1.1, 0.7, 0.6]}}]}, "notes_on_the_results": {"doubts": ["This is one patch of 1.6 nm², whose sites differ from each other and from other patches', and it has many forms of much the same energy. Its thickness and oxygen content were set, and not calculated. In r²SCAN+rVV10 some of its Ru have weak moments, which weren't checked against a measurement.", "The layer is crowded, in that its weakest molecule gains 1.1 eV less than a lone one in r²SCAN+rVV10. Any one molecule's loss can relieve that, so a fast loss may only thin the layer."]}, "run_times": ["a run of the DFT code that needed more memory, 10 runs (165 to 180 atoms): 1,155 to 8,417 s each on 16 vCPUs (AMD EPYC, Intel Xeon).", "r²SCAN+rVV10 relaxation, with the learned potential PET-MAD choosing the steps, 2 runs (165 to 180 atoms): 1,263 to 1,317 s each on 32 vCPUs (Intel Xeon).", "r²SCAN+rVV10 single point, with a search for lower electronic states, 5 runs (165 to 180 atoms): 1,159 to 3,956 s each on 16 vCPUs (AMD EPYC, Intel Xeon).", "search for the step's paths with the learned potential PET-MAD and D3(BJ) (180 atoms): 3,837 s on 32 vCPUs (AMD EPYC).", "r²SCAN+rVV10 search for saddles and their ends in the DFT code, with the learned potential PET-MAD choosing the steps (180 atoms): 23,751 s on 32 vCPUs (Intel Xeon).", "r²SCAN+rVV10 relaxation of a molecule in the DFT code, with the learned potential PET-MAD choosing the steps (15 atoms): 156 s on 8 vCPUs (Intel Xeon).", "r²SCAN+rVV10 single point of a molecule in the DFT code, with a search for lower electronic states (15 atoms): 51 s on 8 vCPUs (Intel Xeon).", "rev-vdW-DF2 single point of a molecule in the DFT code, with a search for lower electronic states (15 atoms): 27 s on 8 vCPUs (Intel Xeon).", "optB88-vdW single point of a molecule in the DFT code, with a search for lower electronic states (15 atoms): 27 s on 8 vCPUs (Intel Xeon).", "RPBE single point of a molecule in the DFT code, with a search for lower electronic states (15 atoms): 17 s on 8 vCPUs (Intel Xeon).", "rev-vdW-DF2 single point, with a search for lower electronic states (180 atoms): 1,858 s on 16 vCPUs (Intel Xeon).", "optB88-vdW single point, with a search for lower electronic states (180 atoms): 2,339 s on 16 vCPUs (Intel Xeon).", "RPBE single point, with a search for lower electronic states (180 atoms): 1,672 s on 16 vCPUs (Intel Xeon).", "rev-vdW-DF2 single points on 3 structures in the DFT code, with a search for lower electronic states (180 atoms): 5,450 s on 16 vCPUs (Intel Xeon).", "optB88-vdW single points on 3 structures in the DFT code, with a search for lower electronic states (180 atoms): 3,975 s on 16 vCPUs (AMD EPYC).", "RPBE single points on 3 structures in the DFT code, with a search for lower electronic states (180 atoms): 7,171 s on 16 vCPUs (Intel Xeon).", "r²SCAN+rVV10 force constants by finite differences in the DFT code, 7 runs (165 to 180 atoms): 1,272 to 5,419 s each on 32 vCPUs (AMD EPYC, Intel Xeon).", "r²SCAN+rVV10 force constants by finite differences in the DFT code (15 atoms): 491 s on 8 vCPUs (AMD EPYC)."]}